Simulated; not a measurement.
{"formula": "Rb2Cd(CO3)2", "space_group": "R-3m", "property": "lattice thermal conductivity", "of": {"temperature_K": 300}, "method": {"name": "the phonons' Boltzmann equation with three-phonon, four-phonon and isotope scattering, and wave-like tunnelling between branches, on forces from r²SCAN", "program": "The DFT code, phono3py 4.13 and FourPhonon 1.3, with our own scripts for the force constants", "known_error": "In our tests near 300 K, some in PBEsol, crystals that were too anharmonic for this method or had imaginary modes came out at 0.3 to 4 times the measured value."}, "notes": ["The crystal is taken as perfectly ordered, and any mixing of its elements on one kind of site, as in a solid solution, would usually lower the conductivity, and greatly if their masses differ widely.", "Wavevectors q are in the reciprocal axes of the conventional cell.", "The remaining notes are on the crystal's structure and ground state.", "The gap in r²SCAN is typically 20 to 30% too narrow, by our tests."], "caution": "Some of these results are doubtful; see the notes after them.", "structure": {"cell": {"a": 5.425, "c": 18.507}, "sites": [["Rb", "6c", 0, 0, 0.2093], ["Cd", "3a", 0, 0, 0], ["C", "6c", 0, 0, 0.4059], ["O", "18h", 0.1374, 0.8626, 0.5924]], "relaxed_in": "r²SCAN", "starting_structure": "a calculated one, made by putting other elements into a structure from the Materials Project or the Crystallography Open Database and relaxing it with the learned potential PET-OMat"}, "values": {"conductivity_W_per_m_K": null}, "ground_state": {"method": "r²SCAN", "program": "dft", "energy_above_hull_meV_per_atom": 9, "magnetic_order": "none"}, "notes_on_the_results": {"notes": ["The conductivity isn't settled, since the calculation gives its phonons a mean width of 9.9% of their frequencies, which is too wide for the method, whose limit is 8%. That width may be the method's error, since the crystal has stiff bonds, with phonons up to 1523 cm⁻¹, and where such bonds swing, as in a molecular ion, this method can overstate four-phonon scattering. Without four-phonon scattering, whose calculated rates are unsure once they are so high, the mean width would be 4.9%. The fitted force constants give no imaginary phonon.", "The solution itself came to 0.99 W/(m K), as a mean over directions. That and the figures below may be far off, and count as no values. In our tests, crystals that were too anharmonic mostly came out at 0.4 to 0.9 times their measured conductivities, but CuI at 4 times. The force constants were fitted to the forces in 92 randomly displaced supercells, with Born charges found by perturbation theory with r²SCAN.", "By direction, the solution came to 1.20 W/(m K) in the plane of a and b, and 0.56 along c.", "The heat capacity is 2.01 MJ/(m³ K). In displacements as large as classical thermal motion's, the cubic forces are 15% of the harmonic ones. The strongest bonds set that figure, which says little of a loosely held atom. Over all the modes, most of which carry little heat, the phonons' widths are on average 9.9% of their frequencies, and would be 4.9% without four-phonon scattering. Four-phonon collisions make 45% of the scattering of those that carry the heat.", "Half of the heat is carried by phonons below 52 cm⁻¹, and nine tenths below 181, in a spectrum that reaches 1523 and whose widest gap runs from 292 to 664. Half is carried by free paths of over 2.8 nm, in modes that hold 2.8% of the heat capacity. Half is carried by phonons that are faster than 2.0 km/s, and half by those that live longer than 1.6 ps. These medians follow whichever modes still carry the heat, so more scattering can raise them. Those figures are of the mean over directions. In the worst one, half of the heat is carried by modes that hold 0.71% of the heat capacity, and the carriers' velocities have a median component that way of 1.3 km/s, and their lifetimes a median of 2.2 ps. In the best, those are 1.9%, 1.5 km/s and 1.5 ps.", "By frequency, in steps of 25 cm⁻¹ from zero, the shares of the heat are 14, 33, 17, 10, 9, 4, 2, 3 and 3%, with 5% above 225. By branch, counted from the lowest at each wavevector, the first 6 carry 14, 23, 24, 3, 5 and 5%, and the other 27 together 26%.", "These are the 8 modes with the largest shares of the heat on this mesh of 729 wavevectors, each with its number of equivalent wavevectors, its frequency, speed and lifetime, and their joint share: branch 3 at q = (1/9, 0, 0), ×6, 41 cm⁻¹, 4.9 km/s, 3.7 ps, 5.6%; branch 3 at q = (1/9, 0, 1/3), ×6, 44 cm⁻¹, 4.8 km/s, 4.4 ps, 5.1%; branch 3 at q = (0, 0, 1/3), ×2, 19 cm⁻¹, 3.2 km/s, 25 ps, 4.2%; branch 2 at q = (1/9, 0, 0), ×6, 21 cm⁻¹, 2.6 km/s, 5.8 ps, 2.5%; branch 3 at q = (0, 1/9, 1/3), ×6, 42 cm⁻¹, 4.5 km/s, 2.2 ps, 2.3%; branch 2 at q = (0, 1/9, 1/3), ×6, 24 cm⁻¹, 2.6 km/s, 6.7 ps, 2.3%; branch 3 at q = (1/9, 0, 2/3), ×6, 50 cm⁻¹, 4.0 km/s, 3.1 ps, 1.9%; branch 2 at q = (1/9, 1/9, 1/3), ×12, 38 cm⁻¹, 2.7 km/s, 2.0 ps, 1.2%. The modes nearest Γ also stand for the longer waves that the mesh misses, so their shares, and those of the lowest frequencies, depend on the mesh. The four-phonon rates are sampled at random, so the lifetime and share of a mode that is scattered mostly that way can be far off.", "It would be 77% higher without four-phonon scattering, 1% higher with one isotope of each element, and 1% lower by relaxation times, which treat every collision as resisting the flow. Tunnelling between modes gives 32% of it, or 0.32 W/(m K), which is left out of the shares of the heat above. Our own correction for the longest sound waves, which phono3py's mesh samples poorly, gives 7% of the conductivity. In grains of 100 nm, whose walls scatter every phonon, it is 0.93 W/(m K), or 94% as much. That includes 0.32 W/(m K) of tunnelling, which was calculated again with the walls' scattering added to the modes' widths. Of the heat in those grains, tunnelling aside, half is carried below 56 cm⁻¹ and nine tenths below 188, and the lowest three branches carry 58%. With tunnelling, the conductivity within such a grain is 1.15 W/(m K) along a, 1.15 along b and 0.50 along c. Tunnelling isn't calculated again for the mean values without four-phonon scattering and with one isotope of each element, but is held at 0.32 W/(m K).", "By the fitted force constants, the lowest optical mode at Γ is 67 cm⁻¹, moving the atoms mostly perpendicular to c, with 49% of its kinetic energy on O and 44% on Rb; and the lowest mode of the waves that double the cell, at q = (0, 0, 3/2), is 33 cm⁻¹, moving the atoms mostly perpendicular to c, with 58% of its kinetic energy on Rb and 36% on O. Under 40 cm⁻¹ the fit can be off by tens of cm⁻¹, and can hide a weak instability. A mode can be low because its atoms are heavy, so these shares needn't show which atom is held most loosely.", "At 300 K its phonons are strongly damped. Heat then also shifts their frequencies, which is left out, and can change the value by a third or more. The widths and the four-phonon share may be too high, and the conductivity too low, since the crystal has stiff bonds, with phonons up to 1523 cm⁻¹, and where such bonds swing, as in a molecular ion, this method can overstate four-phonon scattering.", "A separate calculation of its harmonic spectrum, by frozen waves, found no imaginary mode at its own wavevectors."]}, "run_times": {"this_property": ["Drawing of randomly displaced supercells: 2 s on 4 vCPUs (AMD EPYC).", "r²SCAN single point, 84 runs: from 11 s (33 atoms, 9 k-points) to 49 s (55 atoms, 6 k-points) on 4 vCPUs (Intel Xeon), summing to 31 min.", "r²SCAN single point, 12 runs (55 atoms): from 7 s to 19 s (both of those: 2×2×2 k-mesh) on 16 vCPUs, summing to 2.3 min.", "r²SCAN DFPT permittivity and Born charges with their ground state (11 atoms, 108 k-points, further k-points of its own for the field's response): 10 s on 16 vCPUs (AMD EPYC).", "phono3py and FourPhonon, phonon Boltzmann transport with three-phonon scattering and randomly sampled four-phonon processes, after a fit of force constants to given forces (11 atoms, 729 three-phonon q-points): 3.5 min on 16 vCPUs (Intel Xeon).", "Together these used 3.7 vCPU-hours."]}}